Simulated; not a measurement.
{"formula": "KMg3In2", "space_group": "Immm", "property": "relaxed structure and formation energy", "method": {"name": "r²SCAN", "program": "dft", "known_error": "On alloys and other crystals with few anions or none in our tests, it missed measured formation enthalpies by 0.05 eV per atom and volumes by 1.5% on average. Its competing phases and elements may have used any of our builds. Put on one zero, their energies agreed within 0.13 meV per atom in nine of ten, but about one magnetic run in fifty ended in another state."}, "notes": ["A learned potential took the relaxation's first steps, and DFT finished it. No distortion of lower symmetry was looked for, except any that an order of spins or orbitals brings, so the crystal may be unstable against one.", "The hull is built from a list of measured and predicted phases of these elements, in the same method. Most of those were relaxed by a learned potential and then loosely by DFT, which in a few left the potential's cell as it was.", "The states at the Fermi level are averaged over about 0.1 eV.", "A label such as Mg1 counts that element's sites, in the structure's order.", "The formation energy is relative to bcc K, hcp Mg and tetragonal In.", "Our list of phases has no other structure of this formula, so none was compared."], "structure": {"cell": {"a": 4.424, "b": 8.553, "c": 17.621}, "sites": [["K", "4i", 0, 0, 0.4039], ["Mg", "4j", 0.5, 0, 0.0828], ["Mg", "8l", 0, 0.1902, 0.1788], ["In", "4g", 0, 0.1893, 0], ["In", "4j", 0.5, 0, 0.2473]], "relaxed_in": "r²SCAN", "before_relaxation": {"source": "a calculated one from the Alexandria database", "space_group": "Immm", "cell": {"a": 4.413, "b": 8.644, "c": 17.773}, "sites": [["K", "4i", 0, 0, 0.4028], ["Mg", "4j", 0.5, 0, 0.0828], ["Mg", "8l", 0, 0.1907, 0.1786], ["In", "4g", 0, 0.1949, 0], ["In", "4j", 0.5, 0, 0.2483]]}}, "values": {"formation_energy_eV_per_atom": -0.143, "energy_above_hull_meV_per_atom": 26, "cohesive_energy_eV_per_atom": 1.94, "band_gap_eV": 0.0, "states_at_fermi_level_per_eV_per_atom": 0.56, "unenhanced_sommerfeld_coefficient_mJ_per_K2_per_mol_of_atoms": 1.32, "density_g_per_cm3": 3.4, "volume_Å3_per_atom": 27.78, "magnetic_order": "none", "dimensions_of_bonding": 3, "is_polar": false, "nearest_neighbours_Å": {"Mg–In": 2.9, "K–K": 3.39}, "neighbours": {"K": "1 K at 3.39 Å, 6 In (2 at 3.54 and 4 at 3.85 Å) and 4 Mg at 3.75 Å", "Mg1": "5 In (1 at 2.90 and 4 at 3.11 Å) and 5 Mg (1 at 2.92 and 4 at 3.23 Å)", "Mg2": "4 In (1 at 2.95, 2 at 3.00 and 1 at 3.15 Å), 5 Mg (2 at 3.23, 1 at 3.25 and 2 at 3.50 Å) and 2 K at 3.75 Å", "In1": "6 Mg (4 at 3.11 and 2 at 3.15 Å), 1 In at 3.24 Å and 4 K at 3.85 Å", "In2": "7 Mg (1 at 2.90, 2 at 2.95 and 4 at 3.00 Å) and 2 K at 3.54 Å"}, "lowest_mixture_of_other_formulas": [{"formula": "K3Mg20In14", "space_group": "Pm-3m", "share_of_atoms": 0.881, "formation_energy_eV_per_atom": -0.192, "structure_is_from": "the Materials Project"}, {"formula": "K", "share_of_atoms": 0.095}, {"formula": "Mg", "share_of_atoms": 0.024}], "energy_above_that_mixture_meV_per_atom": 26}, "notes_on_the_results": {"notes": ["The relaxed crystal is itself among the listed phases, one from Alexandria.", "No lower state came from starting with parallel or opposed spins."]}, "run_times": {"relaxation_and_ground_state": ["The learned potential PET-MAD, first guess at the structure, which DFT may not use (12 atoms): 11 s on 4 vCPUs (AMD EPYC).", "r²SCAN single point, 6 runs (12 atoms): from 11 s (96 k-points, light settings) to 29 s (96 k-points, spin-polarised, light settings) on 4 vCPUs (Intel Xeon), summing to 2.2 min.", "r²SCAN single point, 5 runs: from 8 s (12 atoms, 96 k-points, spin-polarised, light settings) to 24 s (24 atoms, 64 k-points, spin-polarised, light settings) on 16 vCPUs, summing to 78 s.", "r²SCAN relaxation, 2 runs (12 atoms): 14 s (288 k-points, 4 steps) and 17 s (135 k-points, 6 steps) on 16 vCPUs (Intel Xeon).", "r²SCAN single point with band energies (12 atoms, 135 k-points, bands at 136 k-points): 11 s on 16 vCPUs (Intel Xeon).", "Together these used 41 vCPU-minutes."]}}